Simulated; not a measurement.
{"material": "Sr(001) on NbB(010) (CrB structure)", "family": "metal films on borides", "design": {"metal": "Sr(001)", "substrate": "NbB(010)"}, "interface": "Sr(001) on NbB(010) (CrB structure)", "metal_structure": "fcc", "model": "A clean film on a clean face, at 0 K. It is strained to a common cell with at least six of its atoms to a layer, and never to a smaller one or a multiple of that, even where the two lattices match, so it usually meets the face at many different sites. The work of adhesion is the work to part them, or twice the metal's surface energy if that is less. The contact angle follows from it by the Young–Dupré equation.", "method": "r²SCAN+rVV10 with PAW at 450 eV, in the DFT code. The learned potential PET-MAD searched for the face's reconstruction and the film's placing, and DFT relaxed the lowest that it found, with the ceramic's lower half held and the film's outer layers rigid. There is no dipole correction. Each material's crystal and surface energy, and an insulator's band edges, were calculated once beforehand, and aren't among this design's timed runs.", "check_against_measurements": {"summary": "The work of adhesion was compared with published wetting, mostly read at second hand (Samsonov 1973, Passerone 2006 and 2007, and others). Nearly all is of liquid drops, whose works were divided by 0.78, the median ratio of the liquids' measured tensions to the calculated surface energies. On 18 pairs, changes were 1.21 J/m² off, against 1.36 for predicting none. All 18 were calculated to wet fully, though 13 were measured at over 90°, perhaps on oxidised faces. Each value is then twice the metal's surface energy, whatever the substrate. With one disputed pair, Cu on TiB₂, the method is no better than predicting no change. The height is unchecked. Those pairs are all on TiB₂, ZrB₂ and HfB₂, so the other borides are unchecked, as are films of Sb, Bi and compounds.", "properties": {"work of adhesion": {"bar": "missed, with an error in a change of 1.21 J/m² where at most 0.45 was allowed, and 55% of signs right where 80% were needed", "least_change_taken_as_resolved": "1.3 J/m²"}}}, "caution": "Some of these results are doubtful; see the notes after them.", "work_of_adhesion_J_per_m2": 0.84, "work_to_part_J_per_m2": 1.4, "work_to_part_before_sides_relax_J_per_m2": 1.54, "work_to_part_by_PET_MAD_J_per_m2": 1.3, "given_back_as_sides_relax_J_per_m2": {"film": 0.12, "ceramic": 0.02}, "contact_angle_degrees": 0, "metal_surface_energy_J_per_m2": 0.42, "ceramic_surface_energy_mean_of_both_faces_J_per_m2": 3.72, "first_layer_above_highest_ceramic_atom_angstrom": 2.73, "first_layer_to_nearest_ceramic_atom": {"Sr–Nb": {"least_angstrom": 3.25, "mean_angstrom": 3.36, "film_atoms": 7, "film_atoms_near_the_least": 7, "near_means_within_angstrom": 0.35}, "Sr–B": {"least_angstrom": 3.47, "mean_angstrom": 3.6, "film_atoms": 7, "film_atoms_near_the_least": 7, "near_means_within_angstrom": 0.35}}, "in_the_top_angstrom_of_a_cell_of_the_bare_face": "1 Nb and 1 B", "area_angstrom2": 125.0, "film_principal_strains": [0.0336, -0.061], "angle_as_laid_between_film_shortest_in_plane_bond_and_face_shortest_repeat_degrees": 27.5, "k_mesh": [3, 2, 1], "crystals": ["NbB is indexed in Cmcm, with a = 3.293 Å, b = 8.729 Å, c = 3.163 Å, as DFT relaxed it. It started from the Crystallography Open Database's entry 1511254, which PET-MAD relaxed first."], "structure_relaxed_by_PET_MAD": {"cell_angstrom": [[0.0, -9.489, 0.0], [13.172, -3.163, 0.0], [0.0, 0.0, 30.071]], "elements": ["Nb", "Nb", "Nb", "Nb", "Nb", "Nb", "Nb", "Nb", "Nb", "Nb", "Nb", "Nb", "B", "B", "B", "B", "B", "B", "B", "B", "B", "B", "B", "B", "B", "B", "B", "B", "B", "B", "B", "B", "B", "B", "B", "B", "Nb", "Nb", "Nb", "Nb", "Nb", "Nb", "Nb", "Nb", "Nb", "Nb", "Nb", "Nb", "Nb", "Nb", "Nb", "Nb", "Nb", "Nb", "Nb", "Nb", "Nb", "Nb", "Nb", "Nb", "B", "B", "B", "B", "B", "B", "B", "B", "B", "B", "B", "B", "B", "B", "B", "B", "B", "B", "B", "B", "B", "B", "B", "B", "Nb", "Nb", "Nb", "Nb", "Nb", "Nb", "Nb", "Nb", "Nb", "Nb", "Nb", "Nb", "Sr", "Sr", "Sr", "Sr", "Sr", "Sr", "Sr", "Sr", "Sr", "Sr", "Sr", "Sr", "Sr", "Sr", "Sr", "Sr", "Sr", "Sr", "Sr", "Sr", "Sr", "Sr", "Sr", "Sr", "Sr", "Sr", "Sr", "Sr"], "positions_angstrom": [[9.879, -7.118, 5.5], [6.586, -7.118, 5.5], [3.293, -7.118, 5.5], [9.879, -3.955, 5.5], [6.586, -3.955, 5.5], [3.293, -3.955, 5.5], [0.0, -3.955, 5.5], [9.879, -10.28, 5.5], [6.586, -10.28, 5.5], [3.293, -0.792, 5.5], [0.0, -0.792, 5.5], [0.0, -7.118, 5.5], [8.233, -8.698, 6.255], [4.94, -8.698, 6.255], [1.646, -8.698, 6.255], [8.233, -5.536, 6.255], [4.94, -5.536, 6.255], [1.646, -5.536, 6.255], [11.526, -8.698, 6.255], [8.233, -2.373, 6.255], [4.94, -2.373, 6.255], [1.646, -2.373, 6.255], [11.526, -5.536, 6.255], [11.526, -11.861, 6.255], [8.233, -7.117, 7.205], [4.94, -7.117, 7.205], [1.647, -7.117, 7.205], [8.233, -3.954, 7.205], [4.94, -3.954, 7.205], [1.647, -3.954, 7.205], [11.526, -7.117, 7.205], [8.233, -10.28, 7.205], [4.94, -10.28, 7.205], [1.647, -0.791, 7.205], [11.526, -3.954, 7.205], [11.526, -10.28, 7.205], [9.879, -8.698, 7.985], [6.586, -8.698, 7.985], [3.293, -8.698, 7.985], [9.879, -5.535, 7.985], [6.586, -5.535, 7.985], [3.293, -5.535, 7.985], [0.0, -5.535, 7.985], [9.879, -2.372, 7.985], [6.586, -2.372, 7.985], [3.293, -2.372, 7.985], [0.0, -2.372, 7.985], [0.0, -8.698, 7.985], [8.23, -7.114, 9.813], [4.944, -7.116, 9.811], [1.638, -7.115, 9.818], [8.242, -3.946, 9.817], [4.928, -3.951, 9.82], [1.646, -3.954, 9.828], [11.535, -7.116, 9.817], [8.245, -10.28, 9.82], [4.931, -10.284, 9.817], [1.65, -0.792, 9.825], [11.524, -3.95, 9.824], [11.528, -10.276, 9.828], [9.888, -8.694, 10.605], [6.588, -8.7, 10.59], [3.295, -8.7, 10.596], [9.88, -5.533, 10.595], [6.586, -5.533, 10.589], [3.287, -5.539, 10.605], [0.001, -5.535, 10.615], [9.886, -2.366, 10.622], [6.587, -2.372, 10.59], [3.289, -2.378, 10.624], [0.006, -2.37, 10.615], [-0.003, -8.7, 10.616], [9.878, -7.116, 11.551], [6.587, -7.118, 11.588], [3.297, -7.119, 11.551], [9.869, -3.946, 11.605], [6.592, -3.955, 11.557], [3.288, -3.968, 11.598], [0.004, -3.948, 11.595], [9.887, -10.268, 11.594], [6.581, -10.281, 11.558], [3.305, -0.802, 11.606], [0.001, -0.791, 11.572], [-0.002, -7.127, 11.598], [8.223, -8.698, 12.33], [4.951, -8.694, 12.324], [1.671, -8.707, 12.334], [8.227, -5.542, 12.324], [4.954, -5.538, 12.33], [1.635, -5.559, 12.358], [11.542, -8.678, 12.359], [8.225, -2.344, 12.332], [4.954, -2.401, 12.336], [1.657, -2.371, 12.374], [11.507, -5.526, 12.332], [11.518, -11.867, 12.375], [6.572, -7.108, 15.013], [9.854, -9.666, 15.101], [13.5, -10.894, 15.115], [16.795, -13.355, 14.979], [9.529, -13.518, 14.975], [12.818, -6.488, 15.122], [16.463, -7.716, 15.089], [5.796, -4.175, 18.332], [9.451, -6.544, 18.399], [13.14, -8.679, 18.569], [16.826, -10.811, 18.384], [7.31, -10.024, 18.334], [11.245, -12.3, 18.488], [15.036, -14.542, 18.485], [6.547, -7.103, 21.538], [10.31, -9.362, 21.538], [14.074, -11.621, 21.538], [17.837, -13.88, 21.538], [8.428, -12.977, 21.538], [12.192, -5.747, 21.538], [15.956, -8.006, 21.538], [5.606, -4.166, 24.571], [9.369, -6.425, 24.571], [13.133, -8.684, 24.571], [16.896, -10.943, 24.571], [7.488, -10.04, 24.571], [11.251, -12.299, 24.571], [15.015, -14.558, 24.571]]}, "structure_relaxed_by_DFT": {"cell_angstrom": [[0.0, -9.489, 0.0], [13.172, -3.163, 0.0], [0.0, 0.0, 30.071]], "elements": ["Nb", "Nb", "Nb", "Nb", "Nb", "Nb", "Nb", "Nb", "Nb", "Nb", "Nb", "Nb", "B", "B", "B", "B", "B", "B", "B", "B", "B", "B", "B", "B", "B", "B", "B", "B", "B", "B", "B", "B", "B", "B", "B", "B", "Nb", "Nb", "Nb", "Nb", "Nb", "Nb", "Nb", "Nb", "Nb", "Nb", "Nb", "Nb", "Nb", "Nb", "Nb", "Nb", "Nb", "Nb", "Nb", "Nb", "Nb", "Nb", "Nb", "Nb", "B", "B", "B", "B", "B", "B", "B", "B", "B", "B", "B", "B", "B", "B", "B", "B", "B", "B", "B", "B", "B", "B", "B", "B", "Nb", "Nb", "Nb", "Nb", "Nb", "Nb", "Nb", "Nb", "Nb", "Nb", "Nb", "Nb", "Sr", "Sr", "Sr", "Sr", "Sr", "Sr", "Sr", "Sr", "Sr", "Sr", "Sr", "Sr", "Sr", "Sr", "Sr", "Sr", "Sr", "Sr", "Sr", "Sr", "Sr", "Sr", "Sr", "Sr", "Sr", "Sr", "Sr", "Sr"], "positions_angstrom": [[9.879, -7.118, 5.5], [6.586, -7.118, 5.5], [3.293, -7.118, 5.5], [9.879, -3.955, 5.5], [6.586, -3.955, 5.5], [3.293, -3.955, 5.5], [0.0, -3.955, 5.5], [9.879, -10.28, 5.5], [6.586, -10.28, 5.5], [3.293, -0.792, 5.5], [0.0, -0.792, 5.5], [0.0, -7.118, 5.5], [8.233, -8.698, 6.255], [4.94, -8.698, 6.255], [1.646, -8.698, 6.255], [8.233, -5.536, 6.255], [4.94, -5.536, 6.255], [1.646, -5.536, 6.255], [11.526, -8.698, 6.255], [8.233, -2.373, 6.255], [4.94, -2.373, 6.255], [1.646, -2.373, 6.255], [11.526, -5.536, 6.255], [11.526, -11.861, 6.255], [8.233, -7.117, 7.205], [4.94, -7.117, 7.205], [1.647, -7.117, 7.205], [8.233, -3.954, 7.205], [4.94, -3.954, 7.205], [1.647, -3.954, 7.205], [11.526, -7.117, 7.205], [8.233, -10.28, 7.205], [4.94, -10.28, 7.205], [1.647, -0.791, 7.205], [11.526, -3.954, 7.205], [11.526, -10.28, 7.205], [9.879, -8.698, 7.985], [6.586, -8.698, 7.985], [3.293, -8.698, 7.985], [9.879, -5.535, 7.985], [6.586, -5.535, 7.985], [3.293, -5.535, 7.985], [0.0, -5.535, 7.985], [9.879, -2.372, 7.985], [6.586, -2.372, 7.985], [3.293, -2.372, 7.985], [0.0, -2.372, 7.985], [0.0, -8.698, 7.985], [8.224, -7.116, 9.857], [4.947, -7.117, 9.857], [1.634, -7.122, 9.864], [8.241, -3.947, 9.865], [4.929, -3.958, 9.861], [1.647, -3.955, 9.889], [11.537, -7.112, 9.864], [8.242, -10.276, 9.86], [4.929, -10.286, 9.865], [1.653, -0.796, 9.886], [11.517, -3.949, 9.885], [11.524, -10.278, 9.888], [9.878, -8.693, 10.633], [6.585, -8.699, 10.615], [3.302, -8.703, 10.623], [9.868, -5.53, 10.622], [6.586, -5.534, 10.616], [3.293, -5.54, 10.633], [-0.001, -5.535, 10.649], [9.87, -2.362, 10.676], [6.585, -2.372, 10.594], [3.301, -2.382, 10.678], [0.006, -2.368, 10.657], [-0.008, -8.702, 10.658], [9.874, -7.121, 11.546], [6.585, -7.116, 11.577], [3.297, -7.112, 11.546], [9.845, -3.934, 11.63], [6.598, -3.956, 11.545], [3.294, -3.97, 11.61], [0.005, -3.94, 11.607], [9.877, -10.262, 11.607], [6.572, -10.277, 11.544], [3.325, -0.81, 11.632], [-0.002, -0.791, 11.59], [-0.008, -7.131, 11.608], [8.208, -8.695, 12.35], [4.948, -8.673, 12.339], [1.687, -8.701, 12.335], [8.223, -5.562, 12.34], [4.961, -5.539, 12.35], [1.626, -5.572, 12.368], [11.545, -8.662, 12.37], [8.184, -2.316, 12.355], [4.987, -2.426, 12.358], [1.669, -2.366, 12.419], [11.482, -5.532, 12.333], [11.498, -11.867, 12.419], [6.576, -7.113, 15.135], [9.956, -9.485, 15.199], [13.474, -11.092, 15.183], [16.925, -13.427, 15.074], [9.39, -13.446, 15.08], [12.852, -6.284, 15.181], [16.373, -7.889, 15.191], [5.787, -4.178, 18.352], [9.48, -6.526, 18.438], [13.148, -8.686, 18.486], [16.821, -10.846, 18.436], [7.35, -10.032, 18.359], [11.246, -12.296, 18.518], [15.054, -14.565, 18.517], [6.559, -7.103, 21.548], [10.323, -9.363, 21.548], [14.086, -11.622, 21.548], [17.85, -13.881, 21.548], [8.441, -12.977, 21.548], [12.205, -5.748, 21.548], [15.968, -8.007, 21.548], [5.618, -4.166, 24.581], [9.382, -6.426, 24.581], [13.146, -8.685, 24.581], [16.909, -10.944, 24.581], [7.5, -10.04, 24.581], [11.264, -12.3, 24.581], [15.027, -14.559, 24.581]]}, "work_of_adhesion_is_capped": "The calculated work to part is larger than the metal's own work of cohesion, so the work of adhesion is the latter. The work to part is the interface's, and a margin of under about 0.1 J/m² doesn't settle which would break first.", "notes_on_the_results": {"warnings": ["The first layer's atoms have moved sideways against one another by 0.7 Å in rms, so that layer has turned or rearranged under the rest of the film, and the results are for that structure. In PET-MAD this placing takes 1.30 J/m² to part, against a median of 1.29 for all 16."]}, "run_times": ["search of a film's placings with PET-MAD (124 atoms): 155 s on 16 vCPUs (AMD EPYC).", "r²SCAN+rVV10 relaxation of a slab, 5 runs (28 to 124 atoms): 22 to 596 s each on 16 vCPUs (Intel Xeon)."]}